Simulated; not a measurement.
{"formula": "V6AlP", "space_group": "Pm-3", "property": "magnetic ground state among collinear orders", "method": {"name": "r²SCAN", "program": "dft", "known_error": "On metals of V to Ni other than oxides and halides in our tests, it told rightly whether a magnet has a net moment or is an antiferromagnet in 82 of 96, made strong magnets' net moments 14% too large on average, and gave moments to 13 of 22 that have no magnetic order. Its competing phases and elements may have used any of our builds. Put on one zero, their energies agreed within 0.13 meV per atom in nine of ten, but about one magnetic run in fifty ended in another state."}, "notes": ["The moments are spins alone, and a site's is that within a sphere whose radius is about 0.4 of its atom's shortest bond.", "Moments that are too large can reverse the polarisation's sign, as they do in iron.", "In our tests r²SCAN made most magnetic metals' net moments too large, a few by over half. A weak moment can be several times too large, and even a large one may not be real."], "caution": "Some of these results are doubtful; see the notes after them.", "values": {"magnetic_order": "ferromagnetic", "kind_of_order_is_decided_in_this_method": false, "net_moment_μB_per_formula_unit": 1.25, "magnetisation_T": 0.14, "site_moments_μB": {"V": 0.14}, "spin_polarisation_at_fermi_level_percent": -38, "list_of_orders": [{"order": "parallel spins", "energy_meV_per_magnetic_atom": 0}, {"order": "no moments", "energy_meV_per_magnetic_atom": 3.1}]}, "structure": {"cell": {"a": 4.692}, "sites": [["V", "6f", 0.2587, 0, 0.5], ["Al", "1a", 0, 0, 0], ["P", "1b", 0.5, 0.5, 0.5]], "relaxed_in": "r²SCAN", "starting_structure": "a calculated one, made by putting other elements into a structure from the Materials Project or the Crystallography Open Database and relaxing it with the learned potential PET-OMat"}, "ground_state": {"method": "r²SCAN", "program": "dft", "energy_above_hull_meV_per_atom": 74}, "notes_on_the_results": {"notes": ["By their coarse meshes of k-points, the list's energies can be several meV off.", "The polarisation is averaged over about 0.1 eV, and is negative since it favours the minority spin.", "The magnetic order is undecided, since the lowest states are too close to rank with confidence. One of them has no moments, and the values are for another. DFT often gives a metal weak moments that the real one lacks, so this one's may not be real.", "This is the lowest state found from seven collinear starts. The list's distances and energies, per V, are from rougher runs with fewer k-points, on the structure relaxed from parallel spins. With the full k-points, and relaxed only where that promised a gain, the best other state lies 3.2 meV per V higher."]}}